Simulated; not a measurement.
{"formula": "Ba2CaCuFe2F14", "space_group": "C2/c", "property": "magnetic ordering temperature, exchange couplings and magnons", "method": {"name": "r²SCAN+U (U = 3 eV on Cu and 2.5 eV on Fe) fit to collinear orders' energies, with a classical Monte Carlo", "program": "The DFT code and UppASD 6.0.2", "known_error": "On oxides and fluorides with a U it was mostly too low, and came within a quarter of the measured ordering temperature for 7 of 9 in our first test but only 1 of 11 in a second, where it gave 0.1 to 2 times the measured one, and it was far too high for a ferromagnetic iodide."}, "notes": ["These values belong to the calculated collinear order, which may well not be the real one, and another order would have others.", "The couplings are from the energies of collinear orders, with the relaxed crystal held. 22 runs were made, in cells of up to 80 atoms. The k-meshes have 12 to 24 points.", "The Curie–Weiss temperature is much rougher than an ordering temperature, and can have the wrong sign where couplings compete.", "With a U the couplings and magnons may still be too strong. Classical spins order too low, which can hide that in the temperature.", "The remaining notes are on the crystal's structure and ground state.", "In our tests on five chlorides and bromides, the gap in r²SCAN with a U was up to 1.5 eV too narrow. We have tested no fluoride, whose gap may be several eV too narrow.", "r²SCAN+U can choose the wrong magnetic order, or give one to a crystal that really has none.", "Where Cu is beyond divalent, the gap and the moments can be false: r²SCAN with a U gave both to LaCuO₃, whose films are paramagnetic metals (Wang et al., arXiv:2504.07369, 2025)."], "caution": "Some of these results are doubtful; see the notes after them.", "structure": {"cell": {"a": 13.772, "b": 5.362, "c": 14.792, "beta": 91.43}, "sites": [["Ba", "8f", 0.1907, 0.4338, 0.1214], ["Ca", "4e", 0, 0.9209, 0.25], ["Cu", "4a", 0, 0, 0], ["Fe", "8f", 0.1195, 0.4756, 0.3761], ["F", "8f", 0.0101, 0.4265, 0.6561], ["F", "8f", 0.0512, 0.0679, 0.1159], ["F", "8f", 0.0841, 0.296, 0.4849], ["F", "8f", 0.1235, 0.2023, 0.2917], ["F", "8f", 0.1339, 0.2276, 0.954], ["F", "8f", 0.1593, 0.3002, 0.7773], ["F", "8f", 0.2469, 0.0827, 0.5933]], "relaxed_in": "r²SCAN+U (U = 3 eV on Cu and 2.5 eV on Fe)", "starting_structure": "a measured one from the Crystallography Open Database"}, "values": {"curie_temperature_K": null}, "ground_state": {"method": "r²SCAN+U", "program": "dft", "energy_above_hull_meV_per_atom": 0, "magnetic_order": "ferrimagnetic", "kind_of_order_is_decided_in_this_method": false}, "notes_on_the_results": {"notes": ["Without a U, this fit gave KCuF₃ five times its measured temperature, so with spins on Cu none of the figures below is given as a value.", "They are fitted to E = −Σ J e·e over pairs of unit vectors, so a positive J favours parallel spins. There are 16 couplings, out to 7.4 Å, which take in those of longer bonds. Of the couplings, 3 are too small to tell from none, and taken as none. The fit misses the energies by 0.00 meV per spin, where those energies span 11 meV per spin. The spins are Cu 1.0 and Fe 5.0 μB, by the orders' net moments. One of the orders lies 0.74 meV per spin below the calculated order.", "The chief couplings in meV, each with the first atom's number of such neighbours and how their spins lie: Cu–Fe −7.69 (2 at 3.57 Å, opposed), +0.24 (2 at 3.76 Å, opposed), +0.02 (2 at 5.51 Å, opposed), −0.16 (2 at 6.30 Å, opposed), −0.01 (2 at 6.41 Å, opposed); Fe–Fe +0.01 (1 at 4.91 Å, parallel), −0.08 (1 at 4.99 Å, parallel), −0.18 (2 at 5.36 Å, parallel), −0.17 (1 at 5.62 Å, parallel), −0.16 (1 at 5.86 Å, parallel), −0.01 (2 at 5.89 Å, parallel), +0.04 (1 at 7.13 Å, parallel); Cu–Cu −0.01 (2 at 5.36 Å, parallel).", "All of one atom's couplings add up to: Cu +15.2, Fe +6.85 meV. In such a sum each counts as positive where it favours this order. In the model, parallel spins lie 10 meV per spin above this order, with the structure held.", "Cooled in UppASD, the model ends in a spiral or canted state, 0.74 meV per spin below this order. That gain is 13.3% of the cooled state's energy. In that state the Cu–Fe pairs at 3.76 Å that are opposed in this order have a mean cosine of +1.00, and the Fe–Fe pairs at 5.36 Å that are parallel in this order have a mean cosine of −1.00.", "In a classical Monte Carlo (UppASD) the cooled state orders at 3.9 K, against 45 K in mean field. That state isn't the collinear order that was calculated. In one direction its order has next to no stiffness, since its layers or chains are hardly coupled or since couplings cancel, and a lone layer or chain of such spins never quite orders. So the Monte Carlo's figure is only an estimate: the temperature at which the order spreads across the finite sample that was simulated, or across one of its layers. Whether and where the real crystal orders would depend on its anisotropy and on quantum fluctuations, which are left out. The Curie–Weiss temperature is −14 K. In a ferrimagnet the Curie–Weiss temperature describes only the susceptibility far above the transition, and says little about the transition itself.", "With the same couplings, quantum spins that all had one S would have mean-field and Curie–Weiss temperatures (S + 1)/S times as large as these classical ones. But the model's moments differ in size, and if the real spins do too, no such factor holds.", "The remaining notes are on the crystal's structure and ground state.", "The magnetic order is undecided, since the lowest states are too close to rank with confidence."]}, "run_times": {"this_property": ["r²SCAN+U single point, 22 runs (spin-polarised): from 22 s (40 atoms, 24 k-points) to 88 s (80 atoms, 12 k-points) on 16 vCPUs (AMD EPYC), summing to 17 min.", "UppASD, classical Heisenberg Monte Carlo temperature scan with the model's ground state (6 spins and 40 couplings per cell, supercells of some thousands of spins): 34 s on 16 vCPUs (AMD EPYC).", "Together these used 4.8 vCPU-hours."]}}